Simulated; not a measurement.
{"formula": "LaPt2Zn3", "space_group": "P6/mmm", "property": "surface energy and work function", "of": {"face": "(1 0 -1 0)", "terminations": ["Pt, with 2 Zn at 0.79 Å beneath it as cut", "LaZn, with Pt at 1.58 Å beneath it as cut"]}, "method": {"name": "r²SCAN on a slab", "program": "dft", "known_error": "In our r²SCAN tests, work functions were 0.2 eV too low on average and up to 0.7 (37 faces of 16 crystals), and five elements' mean surface energies within 21% of measurement; compounds' are untested."}, "notes": ["The surface stress is rough: in our test on one face of a metal, it went from 0.8 to 1.9 N/m with the mesh and the thickness.", "The slab's two sides differ, so its energy and stress are their means, and any pair of numbers is in the order of the terminations.", "The slab is bare and stoichiometric. A learned potential (PET-OMat) chose its cut and starting positions, from which r²SCAN relaxed it, with its middle held. A reconstruction may have been missed, and no other thickness was tried.", "The values leave out spin–orbit coupling."], "values": {"mean_surface_energy_J_per_m2": 1.22, "work_function_eV": [4.63, 3.05], "mean_tensile_surface_stress_averaged_over_directions_N_per_m": 0.5, "outer_atoms_move_out_from_slab_middle_A": [{"Pt": -0.47}, {"La": -0.13, "Zn": -0.06}]}, "structure": {"cell": {"a": 5.461, "c": 4.21}, "sites": [["La", "1a", 0, 0, 0], ["Pt", "2c", "1/3", "2/3", 0], ["Zn", "3g", 0.5, 0, 0.5]], "relaxed_in": "r²SCAN", "starting_structure": "a calculated one from the Open Quantum Materials Database", "slab": {"atoms": 18, "thickness_A": 14.2, "surface_cell": {"a": 4.21, "b": 5.46, "gamma": 90.0}}}, "ground_state": {"method": "r²SCAN", "program": "dft", "energy_above_hull_meV_per_atom": 29, "magnetic_order": "none"}, "notes_on_the_results": {"notes": ["The cut breaks 17.4 La–Zn (3.45 Å), 13.0 La–Pt (3.15 Å), 8.7 Pt–Zn (2.63 Å), 8.7 Zn–Zn (2.73 Å) and 4.3 Pt–Pt (3.15 Å) bonds per nm², for the two new faces together."]}, "run_times": {"this_property": ["The learned potential PET-OMat, first guess at the structure, which DFT may not use (6 atoms): 11 s on 4 vCPUs (AMD EPYC).", "The learned potential PET-OMat, screening and relaxations of candidate slabs, 3 runs (at most 112 atoms): from 36 s (1 face) to 3.0 min (12 faces) on 16 vCPUs (Intel Xeon), summing to 4.5 min.", "r²SCAN relaxation in a fixed cell, 5 runs (cell with vacuum): from 11 s (24 atoms, 49 k-points, 4 steps) to 1.8 min (30 atoms, 49 k-points, 5 steps) on 16 vCPUs, summing to 4.4 min.", "r²SCAN single point, 7 runs: from 12 s (24 atoms, 100 k-points, cell with vacuum) to 4.3 min (60 atoms, 48 k-points, cell with vacuum) on 16 vCPUs, summing to 8.0 min.", "r²SCAN single point, 3 runs (6 atoms): from 19 s (1,600 k-points) to 76 s (2,100 k-points) on 4 vCPUs (Intel Xeon), summing to 2.7 min.", "Together these used 4.7 vCPU-hours.", "These runs were for 5 cuts of its faces together."]}}